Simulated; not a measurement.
{"formula": "RbBr", "space_group": "Fm-3m", "property": "an insulator's quasiparticle gap, as photoemission measures it", "method": {"name": "G₀W₀, starting from the crystal as relaxed in r²SCAN+rVV10", "program": "dft", "settings": {"start": "HSE06"}, "as_run": ["G₀W₀ from HSE06, by the DFT code, on the structure that r²SCAN+rVV10 relaxed in the DFT code, with the screening's full dependence on frequency and without spin–orbit coupling or phonons."], "by_quantity": ["band gap, least direct gap: G₀W₀ from HSE06"], "in_general": "One step of many-body perturbation theory corrects a starting functional's band edges for screened exchange and correlation. Excitons, phonons and spin–orbit coupling, which usually lower absorption edges, are left out. Started from r²SCAN it averaged 0.1 eV above 24 simple solids' measured gaps, and started from HSE06 0.3, scattering by 0.2. From r²SCAN, shallow filled d levels left gaps too narrow, by 1.4 eV in CuCl and 0.5 in ZnO, probably partly because our basis is incomplete. The DFT code calculates the quasiparticle levels. Our own scripts extrapolate them in plane waves and k-points, interpolate the corrections onto the crystal's denser bands, and for heavy atoms may estimate spin–orbit coupling from its effect in r²SCAN."}, "notes": ["G₀W₀ from HSE06, by the DFT code, on the structure that r²SCAN+rVV10 relaxed in the DFT code, with the screening's full dependence on frequency and without spin–orbit coupling or phonons."], "structure": {"cell": {"a": 6.847}, "sites": [["Rb", "4a", 0, 0, 0], ["Br", "4b", 0.5, 0.5, 0.5]], "relaxed_in": "r²SCAN+rVV10", "starting_structure": "a measured one from the Crystallography Open Database"}, "values": {"band_gap_by_G₀W₀_from_HSE06_in_eV": 7.64, "least_direct_gap_by_G₀W₀_from_HSE06_in_eV": 7.64, "excess_of_the_least_direct_gap_over_the_band_gap_by_G₀W₀_from_HSE06_in_eV": 0}, "notes_on_the_results": {"notes": ["Band gap by G₀W₀: 7.64 eV, direct, at Γ.", "In HSE06, G₀W₀'s two edge states lie 5.53 eV apart. With bare exact exchange in place of HSE06's exchange and correlation they would lie 11.8 eV apart, so screening takes back 4.2 eV. The quasiparticles' weights Z are 0.83 at the top and 0.88 at the bottom.", "Convergence: 64 k-points, with the screening and the empty bands cut off at 100 eV, give an unconverged 7.30 eV. Extrapolating the mesh, from 27 and 64 points, changes that by −0.02 eV. Extrapolating the basis, by runs with harder PAW files and cutoffs of up to 400 eV on a coarser mesh, from r²SCAN, and by a remainder that is fitted to higher cutoffs in small cells, changes it by +0.36 eV. The numerical error is about ±0.06 eV, mostly from the basis.", "Spin–orbit coupling narrows r²SCAN's gap by 0.16 eV."], "on_the_method": {"caveats": ["The numerical error is about ±0.06 eV, mostly from the basis."], "uncertainty_of_the_calculation": {"band gap": "0.06 eV"}}}, "run_times": {"this_calculation": ["G₀W₀@HSE06 quasiparticle energies with their ground state, 2 runs (2 atoms, 190 bands, 100 eV screening cutoff): 20 s (3×3×3 k-mesh) and 30 s (4×4×4 k-mesh) on 4 vCPUs (Intel Xeon).", "G₀W₀@r²SCAN quasiparticle energies with their ground state, 4 runs (2 atoms, 2×2×2 k-mesh): from 3 s (190 bands, 100 eV screening cutoff) to 7.5 min (1,471 bands, 400 eV screening cutoff) on 4 vCPUs (Intel Xeon), summing to 8.2 min.", "r²SCAN+rVV10 single point with band energies (2 atoms, 5×5×5 k-mesh, bands at 7 k-points): 2 s on 4 vCPUs (Intel Xeon).", "r²SCAN single point, 2 runs (2 atoms): 1 s (5×5×5 k-mesh) and 3 s (8×8×8 k-mesh) on 4 vCPUs (Intel Xeon).", "r²SCAN single point with band energies, 2 runs (2 atoms, 5×5×5 k-mesh): 1 s (bands at 2 k-points) and 2 s (bands at 47 k-points) on 4 vCPUs (Intel Xeon).", "r²SCAN+SOC single point with band energies (2 atoms, 5×5×5 k-mesh, with a search for the band edges over many further k-points): 4 s on 4 vCPUs (Intel Xeon).", "Together these used 37 vCPU-minutes."]}}